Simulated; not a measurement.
{"formula": "GeNb3S6", "space_group": "P6_3/mcm", "property": "Bader charges", "method": {"name": "r²SCAN, with Bader's analysis of the density", "program": "our DFT code", "known_error": "In our tests on over 100 crystals, our DFT code's and VASP's mean charges of an element differed by 0.01 e in the median, and by about 0.3 e at most, in perchlorates, where our DFT code's match a calculation with all the electrons."}, "notes": ["A Bader charge is not an oxidation state: in a salt it's usually smaller, and in an alloy it also counts how the atoms share the space.", "Our own script averages the atoms' charges, and gives any maximum of the density on a bond between two like atoms of a non-metal or metalloid to those atoms.", "Electrons between the atoms, as in an electride, count as an atom's unless the density has a maximum there."], "structure": {"cell": {"a": 5.81, "c": 13.557}, "sites": [["Ge", "2b", 0, 0, 0], ["Nb", "2a", 0, 0, 0.25], ["Nb", "4c", "1/3", "2/3", 0.25], ["S", "12k", 0.3339, 0, 0.135]], "relaxed_in": "r²SCAN", "starting_structure": "a measured one from the Crystallography Open Database"}, "values": {"mean_charges_e": {"Ge": 0.98, "Nb": 1.59, "S": -0.96}, "mean_basin_volumes_Å3": {"Ge": 17.2, "Nb": 13.1, "S": 23.6}}, "ground_state": {"method": "r²SCAN", "program": "our DFT code", "energy_above_hull_meV_per_atom": 0, "magnetic_order": "none"}, "run_times": {"this_property": ["Our DFT code, r²SCAN single point with Bader charges (20 atoms, 324 k-points): 14 s on 16 vCPUs (AMD EPYC)."]}}